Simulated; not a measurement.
{"material": "WIr on Ge(111)", "family": "metallic compounds on silicon and germanium", "design": {"semiconductor": "Ge", "face": "(111)", "contact": "WIr"}, "name": "WIr on Ge(111)", "semiconductor": "Ge", "semiconductor_face": "(111)", "contact": "WIr", "contact_structure": "relaxed from COD 1523681", "contact_space_group": "Pmma", "spin": "none, so any magnetic order is left out", "terminating_element": null, "segregated_element": null, "method": "Periodic cells of alternating semiconductor and contact, each with two interfaces and its own orientation of the contact, which takes the strain. The learned potential PET-MAD chose each cell's endings and arrangement. Our DFT code then relaxed all but the semiconductor's middle in r²SCAN (PAW, 480 eV). A barrier joins r²SCAN's Fermi level to the bulk's HSE06 band edges through the electrostatic potential in that middle, with spin–orbit coupling in the valence edge. It and the interface energy are means of the cell's two interfaces. The interface energy is against the bulk semiconductor and the strained contact, whose strain energy is the learned potential's, at the chemical potentials given, which are in the middle of any range that is left free, and against the pure element for any added atoms. That with no reservoir has each cell at the potentials that favour it least, of those that the two crystals allow. A relaxation has settled once its forces are under 0.12 eV/Å and the next step promises under 0.03 eV, or once they are under 0.35 eV/Å and two steps have gained under 0.03 eV.", "check_against_measurements": {"summary": "This method failed its comparison with measurements on such contacts. Against published barriers of 12 compound contacts on Si and Ge, half of them sputtered nitrides and most with one reading, it was 0.30 eV off (root mean square). The difference between two contacts was 0.36 eV off, which is worse than the 0.26 eV of predicting none, and had the right sign in only 7 of 18 pairs that differ by 0.2 eV or more. Three of the nitrides, including the worst miss, had an amorphous layer at the interface, which the calculation lacks, but it fails without them too. SiGe and interface energies are unchecked. So these values are this method's, and aren't known to be a real contact's.", "properties": {}}, "known_limit": "In the comparison with measurements, six of the seven contacts on Ge whose electron barriers were calculated under 0.35 eV measure 0.49 to 0.60 eV. So a low calculated electron barrier on Ge, or a high one for holes, is probably not a real contact's.", "notes": ["every interface is clean and at 0 K; the search lets the outer 3 to 4 Å of each crystal mix, which for a reactive metal can take up most or all of the contact, as that may be only 11 Å thick", "the search is short and can miss the lowest arrangement, and the barriers have no image lowering or band bending", "the k-mesh is shifted to leave out the zone's centre, so states at a band's very edge aren't sampled; a negative barrier means that the Fermi level lies in the band, and its size is rough", "VASP supplied the band edges' small steps from the k-mesh to the true extrema, and the spin–orbit shift"], "caution": "Some of these results are doubtful; see the notes after them.", "electron_barrier_eV": 0.62, "hole_barrier_eV": 0.03, "hse06_band_gap_eV": 0.65, "interface_energy_J_per_m2": 0.83, "interface_energy_with_no_reservoir_J_per_m2": 1.14, "values_are": "means over the cells", "cells_without_a_result": 0, "barrier_standard_error_eV": 0.08, "barrier_standard_error_is": "from the 0.14 eV by which such a contact's cells usually scatter", "chemical_potentials_against_the_elements_eV": {"Ge": 0.0, "W": -0.3, "Ir": -0.3}, "cells": [{"contact_face": "(001)", "contact_strains_percent": [2.0, -2.9], "area_angstrom2": 97.6, "formula": "Ge103Ir49W32", "electron_barrier_eV": 0.71, "hole_barrier_eV": -0.06, "interface_energy_J_per_m2": 0.95, "depth_of_the_deepest_atom_whose_bonding_differs_from_the_bulks_angstrom": 4.0, "k_mesh": [4, 2, 1], "largest_force_eV_per_angstrom": 0.105, "relaxation_settled": true, "thickest_mixed_layer_angstrom": 2.2, "contact_atoms": 81, "contact_atoms_over_3.6_angstrom_from_the_semiconductors": 36, "structure_from_the_learned_potential": {"lattice_angstrom": [[0.0, 6.951, 0.0], [-14.047, -3.476, 0.0], [-4.044, 0.262, 35.661]], "species": ["W", "W", "W", "W", "W", "W", "W", "W", "Ir", "Ir", "Ir", "Ir", "Ir", "Ir", "Ir", "Ir", "Ge", "Ir", "Ir", "Ir", "Ir", "Ir", "Ir", "Ge", "Ge", "Ge", "Ge", "Ge", "Ir", "Ge", "Ir", "Ge", "Ge", "Ge", "Ir", "Ge", "Ge", "Ge", "Ge", "Ge", "Ge", "Ge", "Ge", "Ge", "Ge", "Ge", "Ge", "Ge", "Ge", "Ge", "Ge", "Ge", "Ge", "Ge", "Ge", "Ge", "Ge", "Ge", "Ge", "Ge", "Ge", "Ge", "Ge", "Ge", "Ge", "Ge", "Ge", "Ge", "Ge", "Ge", "Ge", "Ge", "Ge", "Ge", "Ge", "Ge", "Ge", "Ge", "Ge", "Ge", "Ge", "Ge", "Ge", "Ge", "Ge", "Ge", "Ge", "Ge", "Ge", "Ge", "Ge", "Ge", "Ge", "Ge", "Ge", "Ge", "Ge", "Ge", "Ge", "Ge", "Ge", "Ge", "Ge", "Ge", "Ge", "Ge", "Ge", "Ge", "Ge", "Ge", "Ge", "Ge", "Ge", "Ge", "Ge", "Ge", "Ge", "Ge", "Ge", "Ge", "Ge", "Ge", "Ge", "Ge", "Ge", "Ge", "Ge", "Ge", "Ir", "Ir", "Ir", "Ir", "Ir", "Ir", "Ir", "Ir", "Ir", "Ir", "Ir", "Ir", "Ir", "Ir", "Ir", "Ir", "W", "W", "W", "W", "W", "W", "W", "W", "W", "W", "W", "W", "W", "W", "W", "W", "Ir", "Ir", "Ir", "Ir", "Ir", "Ir", "Ir", "Ir", "Ir", "Ir", "Ir", "Ir", "Ir", "Ir", "Ir", "Ir", "W", "W", "W", "W", "W", "W", "W", "W"], "cartesian_positions_angstrom": [[-2.107, 6.054, -15.257], [-3.862, 3.855, -15.197], [-5.585, 1.707, -15.192], [-9.102, 4.347, -15.215], [-10.842, 2.168, -15.217], [-0.389, 1.288, -15.176], [-12.65, -0.001, -15.173], [-7.37, -0.447, -15.146], [-11.792, -2.381, -14.578], [-13.482, 2.334, -14.562], [-9.98, -0.194, -14.505], [-8.243, 1.931, -14.485], [-6.466, 4.101, -14.428], [-3.009, 1.482, -14.384], [-1.217, 3.678, -14.327], [-4.743, -0.664, -14.334], [-3.032, 5.001, -12.804], [-1.176, -0.158, -12.823], [-10.127, 3.384, -12.838], [-8.216, -1.498, -12.682], [-13.442, -1.188, -12.678], [-11.703, 1.119, -12.617], [-6.424, 0.925, -12.557], [-10.757, -1.191, -12.382], [-12.75, 3.385, -12.369], [-7.733, 3.034, -12.304], [-2.026, 1.974, -12.14], [-5.818, -1.463, -12.098], [-3.616, 0.171, -11.296], [-4.822, 2.249, -11.38], [-1.361, 4.028, -11.186], [-8.199, 0.224, -10.927], [-10.015, 1.912, -10.935], [-13.049, 0.343, -10.777], [-4.292, 4.392, -10.622], [-1.374, 6.358, -10.449], [-3.998, 0.075, -8.859], [-1.949, 3.54, -8.839], [-5.872, 3.566, -8.761], [-10.047, 3.31, -8.756], [-7.974, -0.037, -8.519], [-12.102, -0.007, -8.531], [-0.126, 0.005, -8.437], [-7.995, 4.543, -7.885], [-3.914, 4.748, -7.842], [-5.96, 1.219, -7.846], [-12.035, -2.376, -7.865], [-2.096, 1.277, -7.77], [-10.026, 1.089, -7.735], [-0.05, 4.624, -7.681], [-8.027, 4.634, -5.325], [-4.013, 4.634, -5.325], [-6.02, 1.158, -5.325], [0.0, 4.634, -5.325], [-2.007, 1.158, -5.325], [-10.033, 1.158, -5.325], [-12.04, -2.317, -5.325], [-6.02, -1.158, -4.506], [-2.007, 5.793, -4.506], [-4.013, 2.317, -4.506], [-12.04, 2.317, -4.506], [0.0, 2.317, -4.506], [-8.027, 2.317, -4.506], [-10.033, -1.158, -4.506], [-6.02, -1.158, -2.048], [-2.007, 5.793, -2.048], [-4.013, 2.317, -2.048], [-12.04, 2.317, -2.048], [0.0, 2.317, -2.048], [-8.027, 2.317, -2.048], [-10.033, -1.158, -2.048], [-4.013, 0.0, -1.229], [0.0, 6.951, -1.229], [-2.007, 3.476, -1.229], [-10.033, 3.476, -1.229], [-12.04, 0.0, -1.229], [-6.02, 3.476, -1.229], [-8.027, 0.0, -1.229], [-4.013, 0.0, 1.229], [0.0, 6.951, 1.229], [-2.007, 3.476, 1.229], [-10.033, 3.476, 1.229], [-12.04, 0.0, 1.229], [-6.02, 3.476, 1.229], [-8.027, 0.0, 1.229], [-2.007, 1.158, 2.048], [-12.04, -2.317, 2.048], [0.0, 4.634, 2.048], [-8.027, 4.634, 2.048], [-10.033, 1.158, 2.048], [-4.013, 4.634, 2.048], [-6.02, 1.158, 2.048], [-2.007, 1.158, 4.506], [-12.04, -2.317, 4.506], [0.0, 4.634, 4.506], [-8.027, 4.634, 4.506], [-10.033, 1.158, 4.506], [-4.013, 4.634, 4.506], [-6.02, 1.158, 4.506], [0.0, 2.317, 5.325], [-10.033, -1.158, 5.325], [-12.04, 2.317, 5.325], [-6.02, -1.158, 5.325], [-8.027, 2.317, 5.325], [-2.007, 5.793, 5.325], [-4.013, 2.317, 5.325], [-10.015, -1.161, 7.722], [-1.996, 5.793, 7.734], [-0.006, 2.303, 7.792], [-12.0, 2.347, 7.8], [-4.04, 2.217, 7.794], [-6.044, -1.143, 7.826], [-8.018, 2.354, 7.925], [-2.054, 3.462, 8.507], [-12.007, 0.007, 8.514], [-14.025, 3.447, 8.677], [-8.109, -0.024, 8.782], [-3.967, -0.131, 8.779], [-5.917, 3.525, 8.784], [-10.091, 3.579, 8.806], [-2.623, 3.771, 10.917], [-11.399, -0.254, 10.922], [-0.89, 5.927, 10.999], [-13.147, -2.385, 11.004], [-6.116, -0.625, 11.134], [-9.672, 1.915, 11.118], [-4.366, 1.59, 11.129], [-7.916, 4.14, 11.127], [-8.715, -0.404, 11.263], [-5.334, 3.908, 11.266], [-10.53, 4.306, 11.32], [-3.531, -0.794, 11.304], [-7.022, 1.75, 11.572], [-14.046, 0.033, 11.574], [-1.803, 1.395, 11.587], [-12.228, 2.11, 11.603], [-14.042, -3.453, 13.198], [-7.026, -1.716, 13.24], [-12.235, -1.309, 13.224], [-8.793, 3.057, 13.26], [-5.252, 0.458, 13.266], [-1.814, 4.834, 13.221], [-3.556, 2.687, 13.258], [-10.484, 0.832, 13.267], [-0.87, 2.428, 13.935], [-6.158, 2.852, 13.961], [-7.886, 0.664, 13.967], [-2.627, 0.267, 13.941], [-11.412, 3.255, 13.948], [-13.174, 1.094, 13.942], [-9.645, -1.528, 13.965], [-4.405, 5.038, 13.964], [-7.904, 4.141, 15.642], [-9.657, 1.962, 15.629], [-6.148, -0.63, 15.648], [-0.88, 5.89, 15.599], [-11.41, -0.208, 15.626], [-2.633, 3.728, 15.62], [-13.16, -2.367, 15.601], [-4.386, 1.558, 15.622], [-5.271, 3.935, 16.363], [-7.023, 1.759, 16.366], [-3.519, -0.836, 16.353], [-12.286, 2.191, 16.346], [-8.782, -0.421, 16.37], [-14.042, 0.023, 16.346], [-10.53, -2.593, 16.362], [-1.755, 1.334, 16.335], [-7.04, -1.736, 18.083], [-8.781, 3.065, 18.088], [-5.281, 0.447, 18.087], [-14.045, -3.445, 18.045], [-10.531, 0.891, 18.089], [-1.757, 4.8, 18.053], [-12.275, -1.28, 18.071], [-3.516, 2.62, 18.071], [-6.144, 2.836, 18.859], [-7.921, 0.665, 18.81], [-4.395, 4.985, 18.801], [-13.159, 1.112, 18.777], [-9.655, -1.488, 18.855], [-0.866, 2.424, 18.787], [-11.413, 3.278, 18.826], [-2.641, 0.235, 18.785]]}, "structure_relaxed_in_r2scan": {"lattice_angstrom": [[0.0, 6.951, 0.0], [-14.047, -3.476, 0.0], [-4.032, 0.264, 35.645]], "species": ["W", "W", "W", "W", "W", "W", "W", "W", "Ir", "Ir", "Ir", "Ir", "Ir", "Ir", "Ir", "Ir", "Ge", "Ir", "Ir", "Ir", "Ir", "Ir", "Ir", "Ge", "Ge", "Ge", "Ge", "Ge", "Ir", "Ge", "Ir", "Ge", "Ge", "Ge", "Ir", "Ge", "Ge", "Ge", "Ge", "Ge", "Ge", "Ge", "Ge", "Ge", "Ge", "Ge", "Ge", "Ge", "Ge", "Ge", "Ge", "Ge", "Ge", "Ge", "Ge", "Ge", "Ge", "Ge", "Ge", "Ge", "Ge", "Ge", "Ge", "Ge", "Ge", "Ge", "Ge", "Ge", "Ge", "Ge", "Ge", "Ge", "Ge", "Ge", "Ge", "Ge", "Ge", "Ge", "Ge", "Ge", "Ge", "Ge", "Ge", "Ge", "Ge", "Ge", "Ge", "Ge", "Ge", "Ge", "Ge", "Ge", "Ge", "Ge", "Ge", "Ge", "Ge", "Ge", "Ge", "Ge", "Ge", "Ge", "Ge", "Ge", "Ge", "Ge", "Ge", "Ge", "Ge", "Ge", "Ge", "Ge", "Ge", "Ge", "Ge", "Ge", "Ge", "Ge", "Ge", "Ge", "Ge", "Ge", "Ge", "Ge", "Ge", "Ge", "Ge", "Ge", "Ir", "Ir", "Ir", "Ir", "Ir", "Ir", "Ir", "Ir", "Ir", "Ir", "Ir", "Ir", "Ir", "Ir", "Ir", "Ir", "W", "W", "W", "W", "W", "W", "W", "W", "W", "W", "W", "W", "W", "W", "W", "W", "Ir", "Ir", "Ir", "Ir", "Ir", "Ir", "Ir", "Ir", "Ir", "Ir", "Ir", "Ir", "Ir", "Ir", "Ir", "Ir", "W", "W", "W", "W", "W", "W", "W", "W"], "cartesian_positions_angstrom": [[-2.091, 6.023, -15.247], [-3.891, 3.845, -15.191], [-5.59, 1.727, -15.181], [-9.135, 4.346, -15.213], [-10.832, 2.176, -15.196], [-0.387, 1.296, -15.192], [-12.679, -0.006, -15.152], [-7.391, -0.441, -15.134], [-11.803, -2.378, -14.558], [-13.499, 2.345, -14.546], [-10.007, -0.198, -14.498], [-8.258, 1.924, -14.476], [-6.483, 4.094, -14.422], [-2.994, 1.437, -14.394], [-1.253, 3.673, -14.34], [-4.744, -0.677, -14.341], [-3.032, 5.049, -12.796], [-1.167, -0.131, -12.817], [-10.127, 3.39, -12.828], [-8.24, -1.477, -12.702], [-13.437, -1.149, -12.689], [-11.72, 1.138, -12.632], [-6.44, 0.926, -12.558], [-10.774, -1.19, -12.351], [-12.741, 3.417, -12.316], [-7.746, 3.063, -12.305], [-1.987, 2.018, -12.178], [-5.829, -1.457, -12.114], [-3.598, 0.176, -11.314], [-4.848, 2.246, -11.378], [-1.391, 4.063, -11.148], [-8.205, 0.243, -10.93], [-10.042, 1.911, -10.933], [-13.05, 0.352, -10.768], [-4.323, 4.394, -10.604], [-1.32, 6.39, -10.449], [-3.974, 0.068, -8.855], [-1.923, 3.542, -8.814], [-5.877, 3.554, -8.74], [-10.059, 3.311, -8.755], [-7.983, -0.041, -8.528], [-12.109, -0.001, -8.518], [-0.116, 0.024, -8.418], [-8.004, 4.538, -7.89], [-3.917, 4.718, -7.832], [-5.955, 1.196, -7.856], [-12.036, -2.377, -7.862], [-2.098, 1.272, -7.765], [-10.029, 1.09, -7.734], [-0.047, 4.635, -7.675], [-8.027, 4.634, -5.325], [-4.013, 4.634, -5.325], [-6.02, 1.158, -5.325], [0.0, 4.634, -5.325], [-2.007, 1.158, -5.325], [-10.033, 1.158, -5.325], [-12.04, -2.317, -5.325], [-6.02, -1.158, -4.506], [-2.007, 5.793, -4.506], [-4.013, 2.317, -4.506], [-12.04, 2.317, -4.506], [0.0, 2.317, -4.506], [-8.027, 2.317, -4.506], [-10.033, -1.158, -4.506], [-6.02, -1.158, -2.048], [-2.007, 5.793, -2.048], [-4.013, 2.317, -2.048], [-12.04, 2.317, -2.048], [0.0, 2.317, -2.048], [-8.027, 2.317, -2.048], [-10.033, -1.158, -2.048], [-4.013, 0.0, -1.229], [0.0, 6.951, -1.229], [-2.007, 3.476, -1.229], [-10.033, 3.476, -1.229], [-12.04, 0.0, -1.229], [-6.02, 3.476, -1.229], [-8.027, 0.0, -1.229], [-4.013, 0.0, 1.229], [0.0, 6.951, 1.229], [-2.007, 3.476, 1.229], [-10.033, 3.476, 1.229], [-12.04, 0.0, 1.229], [-6.02, 3.476, 1.229], [-8.027, 0.0, 1.229], [-2.007, 1.158, 2.048], [-12.04, -2.317, 2.048], [0.0, 4.634, 2.048], [-8.027, 4.634, 2.048], [-10.033, 1.158, 2.048], [-4.013, 4.634, 2.048], [-6.02, 1.158, 2.048], [-2.007, 1.158, 4.506], [-12.04, -2.317, 4.506], [0.0, 4.634, 4.506], [-8.027, 4.634, 4.506], [-10.033, 1.158, 4.506], [-4.013, 4.634, 4.506], [-6.02, 1.158, 4.506], [0.0, 2.317, 5.325], [-10.033, -1.158, 5.325], [-12.04, 2.317, 5.325], [-6.02, -1.158, 5.325], [-8.027, 2.317, 5.325], [-2.007, 5.793, 5.325], [-4.013, 2.317, 5.325], [-10.004, -1.157, 7.723], [-2.007, 5.784, 7.736], [-0.005, 2.286, 7.79], [-11.996, 2.348, 7.796], [-4.043, 2.212, 7.785], [-6.043, -1.139, 7.821], [-8.002, 2.363, 7.934], [-2.042, 3.442, 8.481], [-12.009, -0.004, 8.484], [-14.033, 3.424, 8.658], [-8.096, -0.027, 8.79], [-3.972, -0.126, 8.795], [-5.902, 3.53, 8.782], [-10.08, 3.574, 8.804], [-2.606, 3.745, 10.884], [-11.432, -0.235, 10.888], [-0.873, 5.909, 11.046], [-13.166, -2.378, 11.064], [-6.125, -0.626, 11.108], [-9.676, 1.923, 11.113], [-4.371, 1.57, 11.106], [-7.917, 4.14, 11.098], [-8.719, -0.406, 11.282], [-5.333, 3.917, 11.281], [-10.581, 4.33, 11.325], [-3.467, -0.828, 11.33], [-7.012, 1.746, 11.522], [-14.045, 0.033, 11.561], [-1.799, 1.404, 11.555], [-12.232, 2.101, 11.567], [-14.043, -3.46, 13.214], [-7.02, -1.721, 13.234], [-12.248, -1.299, 13.247], [-8.786, 3.055, 13.238], [-5.252, 0.454, 13.245], [-1.794, 4.814, 13.253], [-3.536, 2.668, 13.258], [-10.504, 0.844, 13.269], [-0.866, 2.42, 13.944], [-6.157, 2.836, 13.951], [-7.888, 0.674, 13.958], [-2.613, 0.264, 13.934], [-11.424, 3.256, 13.933], [-13.173, 1.09, 13.946], [-9.65, -1.517, 13.954], [-4.393, 5.03, 13.955], [-7.899, 4.132, 15.625], [-9.657, 1.957, 15.621], [-6.147, -0.628, 15.629], [-0.88, 5.886, 15.605], [-11.407, -0.208, 15.627], [-2.629, 3.719, 15.62], [-13.16, -2.371, 15.607], [-4.391, 1.555, 15.616], [-5.273, 3.93, 16.361], [-7.022, 1.752, 16.372], [-3.52, -0.841, 16.347], [-12.284, 2.186, 16.351], [-8.772, -0.425, 16.37], [-14.037, 0.017, 16.354], [-10.528, -2.598, 16.359], [-1.755, 1.33, 16.348], [-7.036, -1.734, 18.075], [-8.781, 3.061, 18.085], [-5.269, 0.451, 18.08], [-14.035, -3.445, 18.052], [-10.526, 0.888, 18.077], [-1.756, 4.8, 18.052], [-12.268, -1.286, 18.081], [-3.512, 2.619, 18.073], [-6.144, 2.843, 18.849], [-7.918, 0.665, 18.79], [-4.39, 4.993, 18.787], [-13.158, 1.112, 18.772], [-9.65, -1.496, 18.846], [-0.856, 2.428, 18.798], [-11.408, 3.265, 18.814], [-2.635, 0.232, 18.786]]}}, {"contact_face": "(101)", "contact_strains_percent": [5.8, -3.3], "area_angstrom2": 55.8, "formula": "Ge56Ir30W24", "electron_barrier_eV": 0.59, "hole_barrier_eV": 0.06, "interface_energy_J_per_m2": 0.78, "k_mesh": [4, 4, 1], "largest_force_eV_per_angstrom": 0.059, "relaxation_settled": true, "thickest_mixed_layer_angstrom": 0.0, "contact_atoms": 54, "contact_atoms_over_3.6_angstrom_from_the_semiconductors": 32, "structure_from_the_learned_potential": {"lattice_angstrom": [[0.0, 6.951, 0.0], [-8.027, 0.0, 0.0], [1.998, 2.265, 37.67]], "species": ["Ir", "Ir", "Ir", "W", "W", "W", "W", "W", "W", "Ir", "Ir", "Ir", "Ir", "Ir", "Ir", "Ge", "Ge", "Ge", "Ge", "Ge", "Ge", "Ge", "Ge", "Ge", "Ge", "Ge", "Ge", "Ge", "Ge", "Ge", "Ge", "Ge", "Ge", "Ge", "Ge", "Ge", "Ge", "Ge", "Ge", "Ge", "Ge", "Ge", "Ge", "Ge", "Ge", "Ge", "Ge", "Ge", "Ge", "Ge", "Ge", "Ge", "Ge", "Ge", "Ge", "Ge", "Ge", "Ge", "Ge", "Ge", "Ge", "Ge", "Ge", "Ge", "Ge", "Ge", "Ge", "Ge", "Ge", "Ge", "Ge", "Ir", "Ir", "Ir", "Ir", "Ir", "Ir", "W", "W", "W", "W", "W", "W", "Ir", "Ir", "Ir", "Ir", "Ir", "Ir", "W", "W", "W", "W", "W", "W", "Ir", "Ir", "Ir", "Ir", "Ir", "Ir", "W", "W", "W", "W", "W", "W", "Ir", "Ir", "Ir"], "cartesian_positions_angstrom": [[-3.348, 5.273, -15.418], [-0.662, 5.273, -15.415], [-6.018, 5.261, -15.331], [-4.675, 0.416, -14.278], [-7.352, 0.418, -14.279], [-2.002, 0.434, -14.281], [-2.005, 3.449, -13.85], [-4.666, 3.42, -13.66], [-7.369, 3.418, -13.66], [-3.306, 5.556, -12.716], [-0.701, 5.562, -12.715], [-6.015, 5.562, -12.506], [-3.316, 1.656, -12.317], [-0.69, 1.654, -12.311], [-6.016, 1.427, -12.179], [-1.985, 3.764, -11.258], [-6.022, 3.577, -11.15], [-7.602, 6.828, -10.966], [-4.426, 6.829, -10.965], [-2.0, 3.511, -8.73], [-6.016, 3.492, -8.647], [-7.978, 6.925, -8.564], [-4.053, 6.925, -8.561], [-2.002, 1.171, -7.86], [-4.004, 4.615, -7.78], [-8.026, 4.616, -7.778], [-6.016, 1.191, -7.761], [-6.02, 1.158, -5.325], [0.0, 4.634, -5.325], [-2.007, 1.158, -5.325], [-4.013, 4.634, -5.325], [-4.013, 2.317, -4.506], [-6.02, 5.793, -4.506], [0.0, 2.317, -4.506], [-2.007, 5.793, -4.506], [-4.013, 2.317, -2.048], [-6.02, 5.793, -2.048], [0.0, 2.317, -2.048], [-2.007, 5.793, -2.048], [-2.007, 3.476, -1.229], [-4.013, 6.951, -1.229], [-6.02, 3.476, -1.229], [0.0, 6.951, -1.229], [-2.007, 3.476, 1.229], [-4.013, 6.951, 1.229], [-6.02, 3.476, 1.229], [0.0, 6.951, 1.229], [0.0, 4.634, 2.048], [-2.007, 1.158, 2.048], [-4.013, 4.634, 2.048], [-6.02, 1.158, 2.048], [0.0, 4.634, 4.506], [-2.007, 1.158, 4.506], [-4.013, 4.634, 4.506], [-6.02, 1.158, 4.506], [-6.02, 5.793, 5.325], [0.0, 2.317, 5.325], [-2.007, 5.793, 5.325], [-4.013, 2.317, 5.325], [-4.018, 2.286, 7.761], [-6.027, 5.808, 7.779], [-2.004, 5.811, 7.78], [-8.033, 2.305, 7.859], [-5.983, 3.498, 8.566], [-2.056, 3.501, 8.565], [-4.018, 6.935, 8.642], [-8.028, 6.917, 8.725], [-5.612, 3.613, 10.968], [-2.429, 3.612, 10.968], [-4.028, 6.869, 11.148], [-8.027, 6.659, 11.252], [-4.021, 2.067, 12.173], [-6.721, 1.825, 12.299], [-1.321, 1.824, 12.303], [-4.021, 4.887, 12.499], [-6.734, 4.89, 12.709], [-1.312, 4.894, 12.71], [-5.372, 0.071, 13.658], [-2.668, 0.071, 13.657], [-0.006, 0.049, 13.855], [-0.008, 3.054, 14.27], [-2.681, 3.073, 14.271], [-5.362, 3.072, 14.27], [-4.021, 5.178, 15.325], [-6.691, 5.166, 15.41], [-1.35, 5.167, 15.411], [-6.683, 1.124, 15.849], [-4.022, 1.105, 15.773], [-1.361, 1.125, 15.849], [-5.349, 3.282, 16.962], [-2.688, 3.282, 16.963], [-0.006, 3.271, 16.97], [-5.35, 6.221, 17.487], [-2.695, 6.221, 17.486], [-0.009, 6.226, 17.496], [-6.693, 1.413, 18.598], [-4.02, 1.42, 18.576], [-1.348, 1.413, 18.598], [-6.694, 4.341, 19.068], [-4.022, 4.334, 19.089], [-1.349, 4.34, 19.068], [-5.345, 6.483, 20.177], [-2.69, 6.483, 20.176], [-0.004, 6.478, 20.168], [-5.352, 2.473, 20.701], [-2.691, 2.473, 20.702], [-0.008, 2.484, 20.694], [-6.682, 4.63, 21.82], [-4.02, 4.648, 21.893], [-1.359, 4.63, 21.82]]}, "structure_relaxed_in_r2scan": {"lattice_angstrom": [[0.0, 6.951, 0.0], [-8.027, 0.0, 0.0], [2.005, 2.252, 37.684]], "species": ["Ir", "Ir", "Ir", "W", "W", "W", "W", "W", "W", "Ir", "Ir", "Ir", "Ir", "Ir", "Ir", "Ge", "Ge", "Ge", "Ge", "Ge", "Ge", "Ge", "Ge", "Ge", "Ge", "Ge", "Ge", "Ge", "Ge", "Ge", "Ge", "Ge", "Ge", "Ge", "Ge", "Ge", "Ge", "Ge", "Ge", "Ge", "Ge", "Ge", "Ge", "Ge", "Ge", "Ge", "Ge", "Ge", "Ge", "Ge", "Ge", "Ge", "Ge", "Ge", "Ge", "Ge", "Ge", "Ge", "Ge", "Ge", "Ge", "Ge", "Ge", "Ge", "Ge", "Ge", "Ge", "Ge", "Ge", "Ge", "Ge", "Ir", "Ir", "Ir", "Ir", "Ir", "Ir", "W", "W", "W", "W", "W", "W", "Ir", "Ir", "Ir", "Ir", "Ir", "Ir", "W", "W", "W", "W", "W", "W", "Ir", "Ir", "Ir", "Ir", "Ir", "Ir", "W", "W", "W", "W", "W", "W", "Ir", "Ir", "Ir"], "cartesian_positions_angstrom": [[-3.356, 5.245, -15.427], [-0.662, 5.244, -15.428], [-6.023, 5.252, -15.33], [-4.688, 0.382, -14.302], [-7.354, 0.382, -14.304], [-2.008, 0.366, -14.243], [-2.01, 3.442, -13.876], [-4.684, 3.399, -13.641], [-7.364, 3.398, -13.638], [-3.321, 5.531, -12.71], [-0.696, 5.534, -12.71], [-6.022, 5.579, -12.492], [-3.305, 1.655, -12.328], [-0.713, 1.655, -12.325], [-6.021, 1.493, -12.166], [-1.996, 3.848, -11.214], [-6.021, 3.614, -11.061], [-7.615, 6.858, -10.961], [-4.428, 6.857, -10.961], [-2.006, 3.521, -8.71], [-6.02, 3.512, -8.585], [-7.986, 6.945, -8.56], [-4.056, 6.944, -8.56], [-2.007, 1.174, -7.857], [-3.998, 4.634, -7.774], [-8.041, 4.635, -7.773], [-6.02, 1.187, -7.755], [-6.02, 1.158, -5.325], [0.0, 4.634, -5.325], [-2.007, 1.158, -5.325], [-4.013, 4.634, -5.325], [-4.013, 2.317, -4.506], [-6.02, 5.793, -4.506], [0.0, 2.317, -4.506], [-2.007, 5.793, -4.506], [-4.013, 2.317, -2.048], [-6.02, 5.793, -2.048], [0.0, 2.317, -2.048], [-2.007, 5.793, -2.048], [-2.007, 3.476, -1.229], [-4.013, 6.951, -1.229], [-6.02, 3.476, -1.229], [0.0, 6.951, -1.229], [-2.007, 3.476, 1.229], [-4.013, 6.951, 1.229], [-6.02, 3.476, 1.229], [0.0, 6.951, 1.229], [0.0, 4.634, 2.048], [-2.007, 1.158, 2.048], [-4.013, 4.634, 2.048], [-6.02, 1.158, 2.048], [0.0, 4.634, 4.506], [-2.007, 1.158, 4.506], [-4.013, 4.634, 4.506], [-6.02, 1.158, 4.506], [-6.02, 5.793, 5.325], [0.0, 2.317, 5.325], [-2.007, 5.793, 5.325], [-4.013, 2.317, 5.325], [-4.013, 2.294, 7.755], [-6.036, 5.796, 7.773], [-1.993, 5.799, 7.773], [-8.029, 2.305, 7.857], [-5.981, 3.486, 8.561], [-2.049, 3.489, 8.561], [-4.016, 6.921, 8.586], [-8.027, 6.911, 8.71], [-5.609, 3.583, 10.961], [-2.424, 3.583, 10.962], [-4.016, 6.827, 11.062], [-8.022, 6.594, 11.214], [-4.018, 1.996, 12.167], [-6.736, 1.831, 12.321], [-1.301, 1.83, 12.324], [-4.018, 4.862, 12.492], [-6.719, 4.906, 12.71], [-1.316, 4.909, 12.709], [-5.359, 0.091, 13.639], [-2.679, 0.09, 13.641], [-0.005, 0.047, 13.878], [-0.005, 3.119, 14.24], [-2.685, 3.107, 14.302], [-5.352, 3.107, 14.303], [-4.018, 5.188, 15.33], [-6.685, 5.195, 15.426], [-1.352, 5.195, 15.427], [-6.678, 1.142, 15.829], [-4.019, 1.095, 15.764], [-1.36, 1.142, 15.829], [-5.351, 3.286, 16.963], [-2.684, 3.286, 16.962], [-0.004, 3.284, 16.954], [-5.353, 6.23, 17.51], [-2.686, 6.23, 17.511], [-0.006, 6.245, 17.529], [-6.691, 1.424, 18.604], [-4.018, 1.421, 18.58], [-1.345, 1.424, 18.604], [-6.691, 4.316, 19.08], [-4.018, 4.319, 19.104], [-1.345, 4.316, 19.079], [-5.351, 6.461, 20.172], [-2.683, 6.461, 20.172], [-0.004, 6.446, 20.154], [-5.352, 2.454, 20.72], [-2.686, 2.454, 20.721], [-0.006, 2.456, 20.728], [-6.677, 4.599, 21.855], [-4.018, 4.645, 21.92], [-1.359, 4.6, 21.854]]}}, {"contact_face": "(101)", "contact_strains_percent": [5.8, -3.3], "area_angstrom2": 55.8, "formula": "Ge59Ir30W24", "electron_barrier_eV": 0.56, "hole_barrier_eV": 0.09, "interface_energy_J_per_m2": 0.76, "k_mesh": [4, 4, 1], "largest_force_eV_per_angstrom": 0.104, "relaxation_settled": true, "thickest_mixed_layer_angstrom": 0.0, "contact_atoms": 54, "contact_atoms_over_3.6_angstrom_from_the_semiconductors": 31, "structure_from_the_learned_potential": {"lattice_angstrom": [[0.0, 6.951, 0.0], [-8.027, 0.0, 0.0], [1.975, -1.933, 37.847]], "species": ["Ir", "Ir", "Ir", "W", "W", "W", "W", "W", "W", "Ir", "Ir", "Ir", "Ir", "Ir", "Ir", "Ge", "Ge", "Ge", "Ge", "Ge", "Ge", "Ge", "Ge", "Ge", "Ge", "Ge", "Ge", "Ge", "Ge", "Ge", "Ge", "Ge", "Ge", "Ge", "Ge", "Ge", "Ge", "Ge", "Ge", "Ge", "Ge", "Ge", "Ge", "Ge", "Ge", "Ge", "Ge", "Ge", "Ge", "Ge", "Ge", "Ge", "Ge", "Ge", "Ge", "Ge", "Ge", "Ge", "Ge", "Ge", "Ge", "Ge", "Ge", "Ge", "Ge", "Ge", "Ge", "Ge", "Ge", "Ge", "Ge", "Ge", "Ge", "Ge", "Ir", "Ir", "Ir", "Ir", "Ir", "Ir", "W", "W", "W", "W", "W", "W", "Ir", "Ir", "Ir", "Ir", "Ir", "Ir", "W", "W", "W", "W", "W", "W", "Ir", "Ir", "Ir", "Ir", "Ir", "Ir", "W", "W", "W", "W", "W", "W", "Ir", "Ir", "Ir"], "cartesian_positions_angstrom": [[-0.661, 1.591, -15.471], [-3.341, 1.592, -15.471], [-6.015, 1.605, -15.403], [-2.002, 6.437, -14.41], [-4.686, 6.432, -14.367], [-7.344, 6.43, -14.367], [-1.998, 3.386, -13.767], [-7.342, 3.444, -13.732], [-4.682, 3.445, -13.732], [-0.688, 1.242, -12.778], [-3.314, 1.244, -12.778], [-6.014, 1.264, -12.6], [-0.692, 5.322, -12.397], [-3.309, 5.322, -12.397], [-6.014, 5.406, -12.267], [-0.649, 3.159, -11.198], [-3.35, 3.16, -11.198], [-6.014, 3.245, -11.1], [-7.575, 0.012, -10.99], [-4.454, 0.012, -10.989], [-1.998, 3.407, -8.807], [-6.012, 3.454, -8.603], [-7.976, -0.006, -8.576], [-4.055, -0.006, -8.573], [-2.002, 1.146, -7.826], [-3.977, 4.606, -7.811], [-0.022, 4.606, -7.81], [-6.016, 1.165, -7.727], [-6.02, 1.158, -5.325], [0.0, 4.634, -5.325], [-2.007, 1.158, -5.325], [-4.013, 4.634, -5.325], [-4.013, 2.317, -4.506], [-6.02, 5.793, -4.506], [0.0, 2.317, -4.506], [-2.007, 5.793, -4.506], [-4.013, 2.317, -2.048], [-6.02, 5.793, -2.048], [0.0, 2.317, -2.048], [-2.007, 5.793, -2.048], [-2.007, 3.476, -1.229], [-4.013, 6.951, -1.229], [-6.02, 3.476, -1.229], [0.0, 6.951, -1.229], [-2.007, 3.476, 1.229], [-4.013, 6.951, 1.229], [-6.02, 3.476, 1.229], [0.0, 6.951, 1.229], [0.0, 4.634, 2.048], [-2.007, 1.158, 2.048], [-4.013, 4.634, 2.048], [-6.02, 1.158, 2.048], [0.0, 4.634, 4.506], [-2.007, 1.158, 4.506], [-4.013, 4.634, 4.506], [-6.02, 1.158, 4.506], [-6.02, 5.793, 5.325], [0.0, 2.317, 5.325], [-2.007, 5.793, 5.325], [-4.013, 2.317, 5.325], [-4.015, 2.337, 7.714], [-6.05, 5.857, 7.82], [-1.981, 5.857, 7.824], [-0.003, 2.341, 7.841], [-5.964, 3.512, 8.588], [-2.071, 3.513, 8.595], [-4.016, 0.063, 8.607], [-8.029, 0.09, 8.844], [-0.023, 3.601, 10.964], [-5.398, 3.6, 10.998], [-2.675, 3.601, 11.0], [-4.046, 0.365, 11.1], [-6.657, 0.409, 11.203], [-1.414, 0.412, 11.203], [-4.037, 5.208, 12.372], [-6.716, 5.216, 12.411], [-1.358, 5.218, 12.411], [-4.037, 2.319, 12.699], [-6.717, 2.366, 12.772], [-1.358, 2.367, 12.774], [-0.022, 0.205, 13.772], [-2.706, 0.169, 13.807], [-5.364, 0.166, 13.809], [-5.368, 4.13, 14.432], [-2.703, 4.131, 14.434], [-0.023, 4.137, 14.447], [-4.036, 2.007, 15.457], [-6.712, 2.016, 15.491], [-1.36, 2.016, 15.492], [-6.714, 6.082, 15.914], [-1.362, 6.083, 15.914], [-4.038, 6.08, 15.929], [-0.024, 3.91, 17.101], [-2.701, 3.912, 17.092], [-5.374, 3.912, 17.091], [-0.023, 0.972, 17.6], [-2.701, 0.976, 17.599], [-5.371, 0.977, 17.599], [-6.711, 5.782, 18.69], [-1.365, 5.782, 18.69], [-4.038, 5.78, 18.703], [-6.712, 2.844, 19.197], [-1.365, 2.845, 19.197], [-4.039, 2.849, 19.198], [-0.026, 0.706, 20.286], [-2.708, 0.706, 20.293], [-5.371, 0.706, 20.293], [-0.023, 4.72, 20.778], [-2.7, 4.714, 20.809], [-5.373, 4.714, 20.809], [-6.713, 2.545, 21.972], [-1.367, 2.545, 21.973], [-4.04, 2.546, 21.982]]}, "structure_relaxed_in_r2scan": {"lattice_angstrom": [[0.0, 6.951, 0.0], [-8.027, 0.0, 0.0], [1.983, -1.898, 37.932]], "species": ["Ir", "Ir", "Ir", "W", "W", "W", "W", "W", "W", "Ir", "Ir", "Ir", "Ir", "Ir", "Ir", "Ge", "Ge", "Ge", "Ge", "Ge", "Ge", "Ge", "Ge", "Ge", "Ge", "Ge", "Ge", "Ge", "Ge", "Ge", "Ge", "Ge", "Ge", "Ge", "Ge", "Ge", "Ge", "Ge", "Ge", "Ge", "Ge", "Ge", "Ge", "Ge", "Ge", "Ge", "Ge", "Ge", "Ge", "Ge", "Ge", "Ge", "Ge", "Ge", "Ge", "Ge", "Ge", "Ge", "Ge", "Ge", "Ge", "Ge", "Ge", "Ge", "Ge", "Ge", "Ge", "Ge", "Ge", "Ge", "Ge", "Ge", "Ge", "Ge", "Ir", "Ir", "Ir", "Ir", "Ir", "Ir", "W", "W", "W", "W", "W", "W", "Ir", "Ir", "Ir", "Ir", "Ir", "Ir", "W", "W", "W", "W", "W", "W", "Ir", "Ir", "Ir", "Ir", "Ir", "Ir", "W", "W", "W", "W", "W", "W", "Ir", "Ir", "Ir"], "cartesian_positions_angstrom": [[-0.662, 1.587, -15.516], [-3.343, 1.587, -15.516], [-6.016, 1.589, -15.424], [-2.003, 6.411, -14.453], [-4.69, 6.453, -14.411], [-7.343, 6.455, -14.411], [-2.003, 3.366, -13.773], [-7.351, 3.455, -13.727], [-4.681, 3.456, -13.726], [-0.682, 1.224, -12.812], [-3.325, 1.224, -12.812], [-6.017, 1.265, -12.602], [-0.687, 5.317, -12.448], [-3.319, 5.318, -12.446], [-6.017, 5.394, -12.274], [-0.673, 3.122, -11.198], [-3.33, 3.124, -11.198], [-6.016, 3.244, -11.068], [-7.607, -0.005, -10.989], [-4.428, -0.004, -10.989], [-2.008, 3.443, -8.753], [-6.02, 3.455, -8.582], [-7.983, 0.012, -8.579], [-4.055, 0.012, -8.579], [-2.006, 1.151, -7.821], [-4.001, 4.624, -7.813], [-0.013, 4.624, -7.814], [-6.02, 1.161, -7.724], [-6.02, 1.158, -5.325], [0.0, 4.634, -5.325], [-2.007, 1.158, -5.325], [-4.013, 4.634, -5.325], [-4.013, 2.317, -4.506], [-6.02, 5.793, -4.506], [0.0, 2.317, -4.506], [-2.007, 5.793, -4.506], [-4.013, 2.317, -2.048], [-6.02, 5.793, -2.048], [0.0, 2.317, -2.048], [-2.007, 5.793, -2.048], [-2.007, 3.476, -1.229], [-4.013, 6.951, -1.229], [-6.02, 3.476, -1.229], [0.0, 6.951, -1.229], [-2.007, 3.476, 1.229], [-4.013, 6.951, 1.229], [-6.02, 3.476, 1.229], [0.0, 6.951, 1.229], [0.0, 4.634, 2.048], [-2.007, 1.158, 2.048], [-4.013, 4.634, 2.048], [-6.02, 1.158, 2.048], [0.0, 4.634, 4.506], [-2.007, 1.158, 4.506], [-4.013, 4.634, 4.506], [-6.02, 1.158, 4.506], [-6.02, 5.793, 5.325], [0.0, 2.317, 5.325], [-2.007, 5.793, 5.325], [-4.013, 2.317, 5.325], [-4.015, 2.338, 7.713], [-6.041, 5.842, 7.819], [-1.987, 5.842, 7.822], [-0.003, 2.358, 7.82], [-5.969, 3.501, 8.59], [-2.064, 3.501, 8.594], [-4.016, 0.054, 8.595], [-8.026, 0.078, 8.774], [-0.018, 3.636, 10.978], [-5.411, 3.602, 11.007], [-2.651, 3.603, 11.007], [-4.036, 0.316, 11.105], [-6.692, 0.382, 11.21], [-1.375, 0.385, 11.214], [-4.032, 5.164, 12.43], [-6.71, 5.183, 12.506], [-1.353, 5.183, 12.507], [-4.031, 2.296, 12.712], [-6.712, 2.343, 12.801], [-1.352, 2.345, 12.803], [-0.019, 0.19, 13.77], [-2.707, 0.133, 13.81], [-5.358, 0.132, 13.811], [-5.363, 4.041, 14.489], [-2.701, 4.042, 14.489], [-0.018, 4.081, 14.518], [-4.032, 1.947, 15.511], [-6.707, 1.958, 15.544], [-1.358, 1.959, 15.545], [-6.707, 6.07, 15.932], [-1.356, 6.07, 15.932], [-4.032, 6.082, 15.938], [-0.019, 3.888, 17.151], [-2.695, 3.895, 17.123], [-5.37, 3.895, 17.123], [-0.019, 0.948, 17.66], [-2.696, 0.957, 17.662], [-5.37, 0.957, 17.661], [-6.703, 5.763, 18.73], [-1.362, 5.763, 18.73], [-4.033, 5.772, 18.747], [-6.704, 2.852, 19.246], [-1.361, 2.852, 19.245], [-4.033, 2.853, 19.249], [-0.019, 0.71, 20.319], [-2.699, 0.714, 20.336], [-5.366, 0.714, 20.336], [-0.02, 4.734, 20.817], [-2.696, 4.718, 20.874], [-5.37, 4.717, 20.874], [-6.705, 2.558, 22.038], [-1.361, 2.557, 22.038], [-4.033, 2.521, 22.068]]}}], "notes_on_the_results": {"notes": ["at hole barriers under 0.02 eV the Fermi level is inside r²SCAN's own valence band, whose holes may hold the barrier up", "in 1 of its 3 cells the two crystals have mixed, so the interface isn't abrupt: the barrier there is that of the mixed layer found, and not of the contact's own crystal and face, and the interface energy includes the heat of that reaction, as far as this thin cell and short search let it go", "the search could add or remove atoms at the chemical potentials given, as if from a reservoir, and the interface energy includes what that gained; had the two crystals been their only source, with pure elements left over, the same cells would give 1.14 J/m², or less if those elements reacted in turn"]}, "run_times": ["structure search with the learned potential PET-MAD, 8 runs (110 to 215 atoms): 417 to 1,189 s each on 16 vCPUs (AMD EPYC, Intel Xeon).", "r²SCAN relaxation in our DFT code, 3 runs (110 to 184 atoms): 173 to 284 s each on 16 vCPUs (AMD EPYC).", "r²SCAN single point in our DFT code (184 atoms): 1,047 s on 60 vCPUs (Intel Xeon).", "r²SCAN single point in our DFT code, 2 runs (110 to 113 atoms): 182 to 185 s each on 16 vCPUs (AMD EPYC)."]}